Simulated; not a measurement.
{"material": "amorphous Ge₃₅Se₆₅", "nominal_atomic_percent": {"Ge": 35.0, "Se": 65.0}, "how_its_cells_were_made": "A learned potential (a NEP) cooled 6 melts of about 100 atoms (starting temperature 1200 K) at 0.7 K/ps, under 0.3 GPa, and another, PET-MAD, annealed them. VASP, in r²SCAN+rVV10 without spin, then relaxed each glass's atoms and volume at 0 K. The melts were cooled under a load, which was chosen to bring six trial glasses near their measured densities. So fast a quench leaves more disorder than a real glass has, and the composition may really crystallise or unmix.", "cell": "Number 1 of 6. One cell's values scatter about the glass's.", "atoms_in_the_cell": {"Ge": 35, "Se": 65}, "structure": {"method": "A learned potential's quench, last relaxed in r²SCAN+rVV10 by our DFT code.", "cubic_cell_side_angstrom": 14.516, "positions_angstrom": {"Ge": [[7.72, 12.73, 14.3], [10.99, 8.63, 6.73], [6.21, 2.57, 5.9], [12.4, 5.31, 14.41], [12.44, 11.69, 5.99], [0.45, 5.16, 4.85], [0.48, 14.06, 6.2], [11.23, 10.22, 3.66], [2.01, 14.11, 2.88], [6.62, 6.33, 12.44], [6.79, 11.15, 2.35], [2.22, 11.79, 8.58], [2.94, 7.34, 3.16], [9.04, 0.45, 12.14], [1.7, 2.35, 11.5], [8.73, 2.62, 7.99], [11.24, 2.38, 1.53], [5.26, 9.93, 4.86], [13.11, 5.37, 7.37], [5.27, 8.34, 8.3], [3.97, 4.93, 12.04], [1.78, 13.05, 14.49], [8.79, 9.88, 7.21], [8.0, 12.15, 10.91], [4.56, 6.15, 0.86], [12.43, 7.19, 11.72], [0.89, 9.56, 10.44], [3.0, 14.02, 11.22], [8.82, 2.87, 3.36], [14.24, 10.27, 13.64], [11.44, 2.72, 9.42], [11.81, 8.89, 0.5], [12.57, 2.12, 12.81], [2.61, 2.15, 5.39], [7.98, 8.71, 10.09]], "Se": [[13.38, 4.02, 9.35], [8.25, 13.02, 2.11], [10.65, 1.36, 3.59], [3.31, 4.44, 14.28], [6.7, 14.47, 13.17], [11.17, 6.57, 7.98], [1.36, 1.47, 7.27], [9.29, 3.58, 10.06], [13.39, 11.21, 3.86], [10.15, 11.72, 5.2], [7.14, 9.12, 3.6], [0.61, 6.77, 3.12], [3.8, 1.49, 12.24], [12.86, 9.94, 7.48], [0.25, 2.87, 13.31], [0.86, 6.08, 7.01], [6.62, 2.05, 3.63], [3.75, 0.34, 4.36], [7.83, 7.52, 8.07], [1.92, 0.75, 0.83], [1.79, 12.08, 6.26], [12.88, 13.72, 7.16], [4.54, 5.58, 3.15], [9.09, 4.87, 4.69], [2.61, 9.46, 8.8], [14.13, 6.44, 13.35], [10.74, 6.81, 0.72], [12.77, 4.38, 5.24], [11.19, 7.97, 4.39], [3.35, 12.37, 12.86], [10.34, 10.46, 1.47], [9.18, 3.5, 1.1], [7.72, 4.43, 6.53], [10.84, 1.99, 7.23], [3.43, 8.26, 1.03], [5.53, 10.53, 7.1], [14.09, 12.63, 13.68], [11.83, 0.65, 0.05], [1.59, 9.2, 12.68], [0.84, 0.31, 10.6], [5.15, 12.03, 3.78], [8.69, 7.33, 11.87], [2.24, 11.89, 1.99], [14.02, 9.3, 1.27], [8.84, 14.12, 9.77], [2.32, 4.39, 10.41], [11.09, 3.99, 12.87], [14.47, 0.01, 3.95], [13.07, 3.91, 1.71], [6.98, 1.08, 7.64], [4.51, 7.23, 11.74], [6.43, 10.72, 0.05], [9.64, 10.36, 9.71], [4.06, 13.16, 9.28], [1.61, 3.43, 3.71], [0.27, 11.83, 9.96], [6.82, 6.43, 0.29], [6.2, 4.1, 11.7], [13.89, 7.89, 9.86], [4.18, 3.61, 6.44], [12.1, 9.64, 12.7], [12.1, 0.9, 10.82], [9.68, 12.52, 12.93], [5.88, 9.71, 10.35], [3.2, 8.74, 5.03]]}}, "density": {"method": "The volume that VASP's r²SCAN+rVV10 gave after the learned potential's quench.", "known_error": "It was about 4% under the measured density in 32 chalcogenide glasses and films.", "g_per_cm3": 4.17}, "thermal_conductivity": {"method": "Calculated by the harmonic theory of Allen and Feldman, in r²SCAN+rVV10 without spin, by our plane-wave PAW DFT code. That relaxed the cell's atoms again at its volume, to 0.003 eV/Å, and found its force constants by perturbation theory, at 300 eV and Γ. They were interpolated to 4×4×4 wavevectors, with the long-ranged forces of the Born charges. A mode's diffusivity sums its couplings to the others by the heat flux, and we gave that sum's delta function a Gaussian's standard deviation of 0.43 meV, which is four spacings of the lower half of the modes. The modes have Bose–Einstein statistics, and the structure is frozen at every temperature. Anharmonicity, the long free paths of sound waves, any electrons' heat and a film's interfaces are left out.", "known_error": "It usually reads low, and it failed its check on changes. For about 35 chalcogenide glasses and films at room temperature, it gave a median of about 0.75 of the measured value, and 0.6 to 1.15 for eight in ten. Most bulk selenides read about 0.7, as did Ge₂Sb₂Te₅, the best-measured film, while one laboratory's films and two Te-rich glasses mostly read high. It followed the changes among bulk Ge–Ga–Se glasses, but among like tellurides it did worse than assuming none. Other temperatures are unchecked, and many such glasses soften or crystallise below 600 K.", "at_300_k_w_per_m_k": 0.156, "along_x_y_and_z_at_300_k_w_per_m_k": [0.133, 0.146, 0.189], "by_temperature_w_per_m_k": {"100 K": 0.136, "150 K": 0.147, "200 K": 0.152, "250 K": 0.155, "300 K": 0.156, "400 K": 0.158, "500 K": 0.159, "600 K": 0.159}}, "dielectric_response": {"method": "Perturbation theory in r²SCAN+rVV10 by our DFT code, on one shifted k-point, with the ions' part from the harmonic modes at Γ. One soft mode can dominate that part in a cell.", "known_error": "These weren't checked against measurements, and defect levels in a quenched cell's gap can inflate them. In 99 chalcogenide cells the electronic constant was a median 6% above that of a method in VASP, and the static one 9%.", "electronic_dielectric_constant": 6.31, "static_dielectric_constant": 9.14, "mean_born_charges_e": {"Ge": 2.3, "Se": -1.24}}, "run_times": ["r²SCAN+rVV10 relaxation, perturbation theory with a field and Allen–Feldman sums in our DFT code (100 atoms): 1,505 s on 16 vCPUs (AMD EPYC)."]}